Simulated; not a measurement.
{"material": "amorphous Ba₀.₇Sc₀.₃O₁.₁₅ on 4H-SiC", "family": "amorphous insulators on GaN and silicon carbide", "design": {"channel": "4H-SiC", "host": "Ba", "guest": "Sc", "share": 0.3, "nitrogen": 0}, "what": "one periodic stack of amorphous Ba₀.₇Sc₀.₃O₁.₁₅ and 4H-SiC(0001), with two interfaces", "formula": "Ba28Sc12C120H24O58Si120", "method": "Quenched from the melt with the learned potential PET-MAD, and partly relaxed in r²SCAN with the channel's inner planes held. The barriers use this stack's line-up, HSE06 edges for the channel, and dielectric-dependent PBE0 edges for the vibrating glass. The channel is two mirrored halves, whose backs are capped with hydrogen and face each other across a gap.", "check_against_measurements": {"summary": "Barriers for holes were compared with 18 photoemission values from three groups, mostly of simple oxides on GaN. A change of insulator within one group's values was 0.63 eV off, against 1.03 eV for predicting no change, but among the metal oxides alone it was hardly better than predicting no change. Barriers for electrons failed the same check (1.6 eV off, no better than no change), and oxynitrides, the interface's own dipole and the other properties are unchecked.", "properties": {"barrier for holes": {"bar": "missed, with an error in a change of 0.63 eV, where 0.5 was allowed and predicting no change gives 1.03", "least_change_taken_as_resolved": "0.65 eV"}}, "failed": {"barrier for electrons": "an error in a change of 1.63 eV, against a bar of 0.50 and 1.60 for predicting no change"}}, "known_limit": "Against 12 measured cases on GaN and SiC, ten of this method's conduction edges were within about 0.8 eV, as often high as low. MgO's was about 3 eV too low, and that of an oxide of Al and Ti 1.5 eV too high. So a change in the barrier for electrons between insulators was no better than predicting none.", "caveats": ["By our own rule, a cell is partly crystallised if its cations' strongest Bragg peak is over half a perfect crystal's. Glassy ones have 0.15 to 0.4 of it, and some lie between.", "The hybrid's gaps of these glasses can miss those of real films by about 2 eV either way. Silica's is 9.9 eV against a measured 8.9 (Afanas'ev and Stesmans, 2000), and MgO's barriers on GaN are 2.3 eV for holes and 0.1 for electrons, against a measured 1.2 and 2.8 (Supardan and colleagues, 2019)."], "quench_ps": 13.8, "partly_crystallised": false, "strongest_bragg_peak_of_the_cations": 0.247, "barriers_ev": {"electrons": 0.585, "holes": 0.737}, "r2scan_gap_at_one_k_point_ev": 1.583, "largest_force_left_ev_angstrom": 0.124, "structure_from_learned_potential": {"lattice_angstrom": [[9.228, 5.328, 0.0], [-9.228, 5.328, 0.0], [0.0, 0.0, 49.431]], "sites_fractional": [["Si", 0.9953, 0.4973, 0.5554], ["Si", 0.1774, 0.8335, 0.5562], ["Si", 0.9986, 0.0054, 0.5561], ["Si", 0.1679, 0.3371, 0.5549], ["Si", 0.3309, 0.665, 0.5471], ["Si", 0.3344, 0.1718, 0.5568], ["Si", 0.505, 0.5023, 0.5554], ["Si", 0.665, 0.838, 0.5562], ["Si", 0.4995, 0.0034, 0.5443], ["Si", 0.6653, 0.3349, 0.5559], ["Si", 0.8372, 0.6702, 0.5579], ["Si", 0.8349, 0.1665, 0.5555], ["C", 0.1643, 0.6646, 0.5412], ["C", 0.3328, 0.0043, 0.5415], ["C", 0.1679, 0.1699, 0.5425], ["C", 0.3364, 0.5011, 0.5416], ["C", 0.4977, 0.8335, 0.5408], ["C", 0.4999, 0.3342, 0.5421], ["C", 0.6698, 0.6719, 0.5433], ["C", 0.831, 0.9999, 0.5419], ["C", 0.6691, 0.1686, 0.5417], ["C", 0.8318, 0.5017, 0.5426], ["C", 0.0067, 0.837, 0.5445], ["C", 0.9998, 0.3336, 0.542], ["Si", 0.1648, 0.6658, 0.5028], ["Si", 0.3317, 0.0013, 0.5028], ["Si", 0.1666, 0.1672, 0.5042], ["Si", 0.3336, 0.4991, 0.5028], ["Si", 0.5004, 0.8329, 0.5018], ["Si", 0.5002, 0.3339, 0.5041], ["Si", 0.6685, 0.6678, 0.5046], ["Si", 0.8337, 0.9998, 0.5039], ["Si", 0.6684, 0.1684, 0.5028], ["Si", 0.8324, 0.5007, 0.5043], ["Si", 0.0007, 0.8337, 0.5049], ["Si", 0.9996, 0.3327, 0.5039], ["C", 0.1667, 0.5, 0.4908], ["C", 0.3333, 0.8333, 0.4908], ["C", 0.1667, 1.0, 0.4908], ["C", 0.3333, 0.3333, 0.4908], ["C", 0.5, 0.6667, 0.4908], ["C", 0.5, 0.1667, 0.4908], ["C", 0.6667, 0.5, 0.4908], ["C", 0.8333, 0.8333, 0.4908], ["C", 0.6667, 1.0, 0.4908], ["C", 0.8333, 0.3333, 0.4908], ["C", 0.0, 0.6667, 0.4908], ["C", 0.0, 0.1667, 0.4908], ["Si", 0.1667, 0.5, 0.4525], ["Si", 0.3333, 0.8333, 0.4525], ["Si", 0.1667, 1.0, 0.4525], ["Si", 0.3333, 0.3333, 0.4525], ["Si", 0.5, 0.6667, 0.4525], ["Si", 0.5, 0.1667, 0.4525], ["Si", 0.6667, 0.5, 0.4525], ["Si", 0.8333, 0.8333, 0.4525], ["Si", 0.6667, 1.0, 0.4525], ["Si", 0.8333, 0.3333, 0.4525], ["Si", 0.0, 0.6667, 0.4525], ["Si", 0.0, 0.1667, 0.4525], ["C", 0.1667, 0.6667, 0.4398], ["C", 0.3333, 0.0, 0.4398], ["C", 0.1667, 0.1667, 0.4398], ["C", 0.3333, 0.5, 0.4398], ["C", 0.5, 0.8333, 0.4398], ["C", 0.5, 0.3333, 0.4398], ["C", 0.6667, 0.6667, 0.4398], ["C", 0.8333, 0.0, 0.4398], ["C", 0.6667, 0.1667, 0.4398], ["C", 0.8333, 0.5, 0.4398], ["C", 0.0, 0.8333, 0.4398], ["C", 0.0, 0.3333, 0.4398], ["Si", 0.1667, 0.6667, 0.4016], ["Si", 0.3333, 0.0, 0.4016], ["Si", 0.1667, 0.1667, 0.4016], ["Si", 0.3333, 0.5, 0.4016], ["Si", 0.5, 0.8333, 0.4016], ["Si", 0.5, 0.3333, 0.4016], ["Si", 0.6667, 0.6667, 0.4016], ["Si", 0.8333, 0.0, 0.4016], ["Si", 0.6667, 0.1667, 0.4016], ["Si", 0.8333, 0.5, 0.4016], ["Si", 0.0, 0.8333, 0.4016], ["Si", 0.0, 0.3333, 0.4016], ["C", 1.0, 0.5, 0.389], ["C", 0.1667, 0.8333, 0.389], ["C", 0.0, 0.0, 0.389], ["C", 0.1667, 0.3333, 0.389], ["C", 0.3333, 0.6667, 0.389], ["C", 0.3333, 0.1667, 0.389], ["C", 0.5, 0.5, 0.389], ["C", 0.6667, 0.8333, 0.389], ["C", 0.5, 1.0, 0.389], ["C", 0.6667, 0.3333, 0.389], ["C", 0.8333, 0.6667, 0.389], ["C", 0.8333, 0.1667, 0.389], ["Si", 1.0, 0.5, 0.3506], ["Si", 0.1667, 0.8333, 0.3506], ["Si", 0.0, 0.0, 0.3506], ["Si", 0.1667, 0.3333, 0.3506], ["Si", 0.3333, 0.6667, 0.3506], ["Si", 0.3333, 0.1667, 0.3506], ["Si", 0.5, 0.5, 0.3506], ["Si", 0.6667, 0.8333, 0.3506], ["Si", 0.5, 1.0, 0.3506], ["Si", 0.6667, 0.3333, 0.3506], ["Si", 0.8333, 0.6667, 0.3506], ["Si", 0.8333, 0.1667, 0.3506], ["C", 0.1667, 0.6667, 0.3379], ["C", 0.3333, 0.0, 0.3379], ["C", 0.1667, 0.1667, 0.3379], ["C", 0.3333, 0.5, 0.3379], ["C", 0.5, 0.8333, 0.3379], ["C", 0.5, 0.3333, 0.3379], ["C", 0.6667, 0.6667, 0.3379], ["C", 0.8333, 0.0, 0.3379], ["C", 0.6667, 0.1667, 0.3379], ["C", 0.8333, 0.5, 0.3379], ["C", 0.0, 0.8333, 0.3379], ["C", 0.0, 0.3333, 0.3379], ["H", 0.1667, 0.6667, 0.3162], ["H", 0.3333, 0.0, 0.3162], ["H", 0.1667, 0.1667, 0.3162], ["H", 0.3333, 0.5, 0.3162], ["H", 0.5, 0.8333, 0.3162], ["H", 0.5, 0.3333, 0.3162], ["H", 0.6667, 0.6667, 0.3162], ["H", 0.8333, 0.0, 0.3162], ["H", 0.6667, 0.1667, 0.3162], ["H", 0.8333, 0.5, 0.3162], ["H", 0.0, 0.8333, 0.3162], ["H", 0.0, 0.3333, 0.3162], ["Si", 0.0021, 0.5037, 0.9989], ["Si", 0.1702, 0.8374, 0.9993], ["Si", 0.9905, 0.9957, 0.9972], ["Si", 0.1627, 0.3302, 0.9975], ["Si", 0.3335, 0.6728, 0.999], ["Si", 0.3342, 0.1693, 0.9977], ["Si", 0.4982, 0.4977, 0.0073], ["Si", 0.6622, 0.8281, 0.9973], ["Si", 0.5017, 0.0055, 0.9987], ["Si", 0.6693, 0.349, 0.9992], ["Si", 0.8368, 0.6677, 0.0094], ["Si", 0.8329, 0.1697, 0.9986], ["C", 0.167, 0.6689, 0.0124], ["C", 0.3348, 0.0039, 0.0123], ["C", 0.1629, 0.1643, 0.0107], ["C", 0.3319, 0.5015, 0.0111], ["C", 0.5013, 0.8357, 0.0118], ["C", 0.4984, 0.3329, 0.0138], ["C", 0.6668, 0.6659, 0.0132], ["C", 0.8272, 0.9976, 0.0114], ["C", 0.6674, 0.1755, 0.0111], ["C", 0.8379, 0.5021, 0.0143], ["C", 0.0019, 0.8369, 0.0127], ["C", 0.0013, 0.336, 0.012], ["Si", 0.1672, 0.6674, 0.0506], ["Si", 0.3338, 0.0007, 0.0504], ["Si", 0.1651, 0.1658, 0.0497], ["Si", 0.3319, 0.4997, 0.0511], ["Si", 0.5006, 0.8349, 0.0502], ["Si", 0.4992, 0.3316, 0.0518], ["Si", 0.6665, 0.6674, 0.0525], ["Si", 0.8321, 0.0003, 0.0499], ["Si", 0.6666, 0.168, 0.05], ["Si", 0.8346, 0.499, 0.0522], ["Si", 0.0018, 0.8353, 0.0516], ["Si", 0.0003, 0.3333, 0.0503], ["C", 0.1667, 0.5, 0.0636], ["C", 0.3333, 0.8333, 0.0636], ["C", 0.1667, 1.0, 0.0636], ["C", 0.3333, 0.3333, 0.0636], ["C", 0.5, 0.6667, 0.0636], ["C", 0.5, 0.1667, 0.0636], ["C", 0.6667, 0.5, 0.0636], ["C", 0.8333, 0.8333, 0.0636], ["C", 0.6667, 1.0, 0.0636], ["C", 0.8333, 0.3333, 0.0636], ["C", 0.0, 0.6667, 0.0636], ["C", 0.0, 0.1667, 0.0636], ["Si", 0.1667, 0.5, 0.1019], ["Si", 0.3333, 0.8333, 0.1019], ["Si", 0.1667, 1.0, 0.1019], ["Si", 0.3333, 0.3333, 0.1019], ["Si", 0.5, 0.6667, 0.1019], ["Si", 0.5, 0.1667, 0.1019], ["Si", 0.6667, 0.5, 0.1019], ["Si", 0.8333, 0.8333, 0.1019], ["Si", 0.6667, 1.0, 0.1019], ["Si", 0.8333, 0.3333, 0.1019], ["Si", 0.0, 0.6667, 0.1019], ["Si", 0.0, 0.1667, 0.1019], ["C", 0.1667, 0.6667, 0.1146], ["C", 0.3333, 0.0, 0.1146], ["C", 0.1667, 0.1667, 0.1146], ["C", 0.3333, 0.5, 0.1146], ["C", 0.5, 0.8333, 0.1146], ["C", 0.5, 0.3333, 0.1146], ["C", 0.6667, 0.6667, 0.1146], ["C", 0.8333, 0.0, 0.1146], ["C", 0.6667, 0.1667, 0.1146], ["C", 0.8333, 0.5, 0.1146], ["C", 0.0, 0.8333, 0.1146], ["C", 0.0, 0.3333, 0.1146], ["Si", 0.1667, 0.6667, 0.1528], ["Si", 0.3333, 0.0, 0.1528], ["Si", 0.1667, 0.1667, 0.1528], ["Si", 0.3333, 0.5, 0.1528], ["Si", 0.5, 0.8333, 0.1528], ["Si", 0.5, 0.3333, 0.1528], ["Si", 0.6667, 0.6667, 0.1528], ["Si", 0.8333, 0.0, 0.1528], ["Si", 0.6667, 0.1667, 0.1528], ["Si", 0.8333, 0.5, 0.1528], ["Si", 0.0, 0.8333, 0.1528], ["Si", 0.0, 0.3333, 0.1528], ["C", 1.0, 0.5, 0.1654], ["C", 0.1667, 0.8333, 0.1654], ["C", 0.0, 0.0, 0.1654], ["C", 0.1667, 0.3333, 0.1654], ["C", 0.3333, 0.6667, 0.1654], ["C", 0.3333, 0.1667, 0.1654], ["C", 0.5, 0.5, 0.1654], ["C", 0.6667, 0.8333, 0.1654], ["C", 0.5, 1.0, 0.1654], ["C", 0.6667, 0.3333, 0.1654], ["C", 0.8333, 0.6667, 0.1654], ["C", 0.8333, 0.1667, 0.1654], ["Si", 1.0, 0.5, 0.2037], ["Si", 0.1667, 0.8333, 0.2037], ["Si", 0.0, 0.0, 0.2037], ["Si", 0.1667, 0.3333, 0.2037], ["Si", 0.3333, 0.6667, 0.2037], ["Si", 0.3333, 0.1667, 0.2037], ["Si", 0.5, 0.5, 0.2037], ["Si", 0.6667, 0.8333, 0.2037], ["Si", 0.5, 1.0, 0.2037], ["Si", 0.6667, 0.3333, 0.2037], ["Si", 0.8333, 0.6667, 0.2037], ["Si", 0.8333, 0.1667, 0.2037], ["C", 0.1667, 0.6667, 0.2165], ["C", 0.3333, 0.0, 0.2165], ["C", 0.1667, 0.1667, 0.2165], ["C", 0.3333, 0.5, 0.2165], ["C", 0.5, 0.8333, 0.2165], ["C", 0.5, 0.3333, 0.2165], ["C", 0.6667, 0.6667, 0.2165], ["C", 0.8333, 0.0, 0.2165], ["C", 0.6667, 0.1667, 0.2165], ["C", 0.8333, 0.5, 0.2165], ["C", 0.0, 0.8333, 0.2165], ["C", 0.0, 0.3333, 0.2165], ["H", 0.1667, 0.6667, 0.2382], ["H", 0.3333, 0.0, 0.2382], ["H", 0.1667, 0.1667, 0.2382], ["H", 0.3333, 0.5, 0.2382], ["H", 0.5, 0.8333, 0.2382], ["H", 0.5, 0.3333, 0.2382], ["H", 0.6667, 0.6667, 0.2382], ["H", 0.8333, 0.0, 0.2382], ["H", 0.6667, 0.1667, 0.2382], ["H", 0.8333, 0.5, 0.2382], ["H", 0.0, 0.8333, 0.2382], ["H", 0.0, 0.3333, 0.2382], ["Ba", 0.678, 0.4576, 0.7251], ["Ba", 0.0367, 0.2384, 0.6819], ["O", 0.5887, 0.5112, 0.8452], ["O", 0.4111, 0.0191, 0.7163], ["O", 0.6338, 0.8488, 0.5878], ["Sc", 0.3613, 0.3522, 0.6177], ["O", 0.9766, 0.3302, 0.6386], ["O", 0.3764, 0.117, 0.7876], ["O", 0.5011, 0.0129, 0.6583], ["Sc", 0.1013, 0.634, 0.8976], ["Ba", 0.3718, 0.272, 0.8676], ["Ba", 0.0678, 0.1603, 0.8012], ["O", 0.1032, 0.1499, 0.8868], ["O", 0.0481, 0.9908, 0.6961], ["Sc", 0.3709, 0.9309, 0.8828], ["Ba", 0.6548, 0.6921, 0.6226], ["O", 0.795, 0.1078, 0.7828], ["Ba", 0.8152, 0.4559, 0.6268], ["O", 0.1498, 0.4895, 0.9134], ["O", 0.7615, 0.117, 0.7115], ["O", 0.8455, 0.8287, 0.8939], ["O", 0.0014, 0.505, 0.5876], ["O", 0.8542, 0.2509, 0.9142], ["Ba", 0.728, 0.8491, 0.8056], ["O", 0.9869, 0.5036, 0.9662], ["Ba", 0.1657, 0.049, 0.93], ["O", 0.7368, 0.3684, 0.77], ["O", 0.4462, 0.0243, 0.8448], ["O", 0.333, 0.1652, 0.5895], ["O", 0.4067, 0.3344, 0.7142], ["O", 0.8411, 0.1783, 0.966], ["Ba", 0.9129, 0.3105, 0.7481], ["O", 0.9664, 0.9632, 0.9654], ["Ba", 0.9927, 0.3003, 0.8727], ["O", 0.5099, 0.3642, 0.6435], ["Ba", 0.2084, 0.7043, 0.6988], ["O", 0.3767, 0.536, 0.6356], ["O", 0.2047, 0.7235, 0.8636], ["O", 0.4998, 0.7943, 0.7087], ["Sc", 0.5589, 0.9933, 0.6958], ["Sc", 0.2857, 0.9858, 0.8191], ["Ba", 0.527, 0.0127, 0.7636], ["O", 0.8816, 0.0586, 0.843], ["O", 0.2809, 0.4135, 0.7911], ["Sc", 0.0138, 0.6607, 0.8411], ["O", 0.6782, 0.4082, 0.9688], ["Ba", 0.8331, 0.6665, 0.9406], ["O", 0.6479, 0.7826, 0.9657], ["Ba", 0.6091, 0.2374, 0.93], ["O", 0.2239, 0.8339, 0.5875], ["O", 0.1641, 0.3395, 0.9645], ["O", 0.4783, 0.7821, 0.7856], ["O", 0.4968, 0.4972, 0.5878], ["Ba", 0.2899, 0.6301, 0.8191], ["Ba", 0.1993, 0.6041, 0.621], ["Ba", 0.5264, 0.413, 0.7965], ["O", 0.9731, 0.4678, 0.8276], ["Sc", 0.0141, 0.2165, 0.6116], ["O", 0.7425, 0.6944, 0.6839], ["O", 0.9899, 0.0246, 0.5884], ["Sc", 0.7414, 0.6243, 0.8741], ["Ba", 0.7471, 0.9723, 0.9261], ["O", 0.3573, 0.1931, 0.9658], ["O", 0.1695, 0.0563, 0.8377], ["O", 0.8304, 0.1673, 0.5882], ["O", 0.977, 0.6826, 0.7209], ["Ba", 0.1079, 0.9319, 0.6192], ["O", 0.1626, 0.1937, 0.6362], ["Ba", 0.7845, 0.8844, 0.7296], ["Ba", 0.5601, 0.0596, 0.6097], ["O", 0.6182, 0.5224, 0.908], ["O", 0.1607, 0.4644, 0.7126], ["Ba", 0.3871, 0.5721, 0.7497], ["O", 0.3959, 0.1103, 0.8988], ["Sc", 0.0008, 0.3548, 0.9431], ["O", 0.6603, 0.6278, 0.759], ["O", 0.6595, 0.3144, 0.588], ["Ba", 0.7356, 0.24, 0.8179], ["Ba", 0.4609, 0.5488, 0.6828], ["O", 0.1947, 0.8231, 0.9143], ["O", 0.9092, 0.5772, 0.8811], ["Ba", 0.4017, 0.5293, 0.9343], ["Sc", 0.9795, 0.9704, 0.8629], ["O", 0.84, 0.6746, 0.5908], ["O", 0.3312, 0.6765, 0.9661], ["Sc", 0.3395, 0.84, 0.9439], ["O", 0.0474, 0.7266, 0.6572], ["O", 0.4998, 0.0028, 0.9657], ["O", 0.1729, 0.8416, 0.9668], ["Ba", 0.9466, 0.6996, 0.773], ["Ba", 0.3573, 0.1504, 0.6742], ["O", 0.1793, 0.3541, 0.5878], ["O", 0.4736, 0.8788, 0.911], ["O", 0.1547, 0.7764, 0.8088], ["O", 0.9799, 0.9498, 0.7675], ["Sc", 0.9529, 0.7777, 0.6875], ["Ba", 0.2319, 0.092, 0.7403], ["O", 0.8927, 0.7595, 0.8404]]}, "structure_after_r2scan": {"lattice_angstrom": [[9.228, 5.328, 0.0], [-9.228, 5.328, 0.0], [0.0, 0.0, 49.431]], "sites_fractional": [["Si", 0.9957, 0.4967, 0.556], ["Si", 0.1782, 0.8324, 0.5561], ["Si", 0.9972, 0.0026, 0.5559], ["Si", 0.1659, 0.334, 0.5552], ["Si", 0.3303, 0.6644, 0.5464], ["Si", 0.3324, 0.1684, 0.5562], ["Si", 0.5028, 0.4986, 0.556], ["Si", 0.6632, 0.8365, 0.5558], ["Si", 0.4988, 0.002, 0.545], ["Si", 0.6642, 0.3331, 0.5559], ["Si", 0.8361, 0.6683, 0.558], ["Si", 0.8342, 0.165, 0.5557], ["C", 0.1636, 0.6632, 0.5411], ["C", 0.3327, 0.0024, 0.541], ["C", 0.1663, 0.1678, 0.5423], ["C", 0.3351, 0.4998, 0.542], ["C", 0.4972, 0.8328, 0.5401], ["C", 0.4989, 0.3325, 0.542], ["C", 0.6678, 0.6694, 0.5436], ["C", 0.8303, 0.9985, 0.5418], ["C", 0.6684, 0.1671, 0.5416], ["C", 0.8317, 0.5004, 0.5428], ["C", 0.006, 0.8352, 0.5445], ["C", 0.9992, 0.3327, 0.5422], ["Si", 0.1645, 0.6653, 0.5028], ["Si", 0.332, 0.0012, 0.5027], ["Si", 0.1662, 0.1669, 0.5043], ["Si", 0.3333, 0.4988, 0.503], ["Si", 0.5004, 0.8329, 0.5015], ["Si", 0.5002, 0.3338, 0.5042], ["Si", 0.6683, 0.6673, 0.5048], ["Si", 0.8336, 0.9994, 0.504], ["Si", 0.668, 0.168, 0.5029], ["Si", 0.8323, 0.5003, 0.5046], ["Si", 0.001, 0.8335, 0.5051], ["Si", 0.9994, 0.3323, 0.5042], ["C", 0.1667, 0.5, 0.4908], ["C", 0.3333, 0.8333, 0.4908], ["C", 0.1667, 1.0, 0.4908], ["C", 0.3333, 0.3333, 0.4908], ["C", 0.5, 0.6667, 0.4908], ["C", 0.5, 0.1667, 0.4908], ["C", 0.6667, 0.5, 0.4908], ["C", 0.8333, 0.8333, 0.4908], ["C", 0.6667, 1.0, 0.4908], ["C", 0.8333, 0.3333, 0.4908], ["C", 0.0, 0.6667, 0.4908], ["C", 0.0, 0.1667, 0.4908], ["Si", 0.1667, 0.5, 0.4525], ["Si", 0.3333, 0.8333, 0.4525], ["Si", 0.1667, 1.0, 0.4525], ["Si", 0.3333, 0.3333, 0.4525], ["Si", 0.5, 0.6667, 0.4525], ["Si", 0.5, 0.1667, 0.4525], ["Si", 0.6667, 0.5, 0.4525], ["Si", 0.8333, 0.8333, 0.4525], ["Si", 0.6667, 1.0, 0.4525], ["Si", 0.8333, 0.3333, 0.4525], ["Si", 0.0, 0.6667, 0.4525], ["Si", 0.0, 0.1667, 0.4525], ["C", 0.1667, 0.6667, 0.4398], ["C", 0.3333, 0.0, 0.4398], ["C", 0.1667, 0.1667, 0.4398], ["C", 0.3333, 0.5, 0.4398], ["C", 0.5, 0.8333, 0.4398], ["C", 0.5, 0.3333, 0.4398], ["C", 0.6667, 0.6667, 0.4398], ["C", 0.8333, 0.0, 0.4398], ["C", 0.6667, 0.1667, 0.4398], ["C", 0.8333, 0.5, 0.4398], ["C", 0.0, 0.8333, 0.4398], ["C", 0.0, 0.3333, 0.4398], ["Si", 0.1667, 0.6667, 0.4016], ["Si", 0.3333, 0.0, 0.4016], ["Si", 0.1667, 0.1667, 0.4016], ["Si", 0.3333, 0.5, 0.4016], ["Si", 0.5, 0.8333, 0.4016], ["Si", 0.5, 0.3333, 0.4016], ["Si", 0.6667, 0.6667, 0.4016], ["Si", 0.8333, 0.0, 0.4016], ["Si", 0.6667, 0.1667, 0.4016], ["Si", 0.8333, 0.5, 0.4016], ["Si", 0.0, 0.8333, 0.4016], ["Si", 0.0, 0.3333, 0.4016], ["C", 1.0, 0.5, 0.389], ["C", 0.1667, 0.8333, 0.389], ["C", 0.0, 0.0, 0.389], ["C", 0.1667, 0.3333, 0.389], ["C", 0.3333, 0.6667, 0.389], ["C", 0.3333, 0.1667, 0.389], ["C", 0.5, 0.5, 0.389], ["C", 0.6667, 0.8333, 0.389], ["C", 0.5, 1.0, 0.389], ["C", 0.6667, 0.3333, 0.389], ["C", 0.8333, 0.6667, 0.389], ["C", 0.8333, 0.1667, 0.389], ["Si", 1.0, 0.5, 0.3506], ["Si", 0.1667, 0.8333, 0.3506], ["Si", 0.0, 0.0, 0.3506], ["Si", 0.1667, 0.3333, 0.3506], ["Si", 0.3333, 0.6667, 0.3506], ["Si", 0.3333, 0.1667, 0.3506], ["Si", 0.5, 0.5, 0.3506], ["Si", 0.6667, 0.8333, 0.3506], ["Si", 0.5, 1.0, 0.3506], ["Si", 0.6667, 0.3333, 0.3506], ["Si", 0.8333, 0.6667, 0.3506], ["Si", 0.8333, 0.1667, 0.3506], ["C", 0.1667, 0.6667, 0.3379], ["C", 0.3333, 0.0, 0.3379], ["C", 0.1667, 0.1667, 0.3379], ["C", 0.3333, 0.5, 0.3379], ["C", 0.5, 0.8333, 0.3379], ["C", 0.5, 0.3333, 0.3379], ["C", 0.6667, 0.6667, 0.3379], ["C", 0.8333, 0.0, 0.3379], ["C", 0.6667, 0.1667, 0.3379], ["C", 0.8333, 0.5, 0.3379], ["C", 0.0, 0.8333, 0.3379], ["C", 0.0, 0.3333, 0.3379], ["H", 0.1667, 0.6667, 0.3162], ["H", 0.3333, 0.0, 0.3162], ["H", 0.1667, 0.1667, 0.3162], ["H", 0.3333, 0.5, 0.3162], ["H", 0.5, 0.8333, 0.3162], ["H", 0.5, 0.3333, 0.3162], ["H", 0.6667, 0.6667, 0.3162], ["H", 0.8333, 0.0, 0.3162], ["H", 0.6667, 0.1667, 0.3162], ["H", 0.8333, 0.5, 0.3162], ["H", 0.0, 0.8333, 0.3162], ["H", 0.0, 0.3333, 0.3162], ["Si", 0.0016, 0.4987, 0.9984], ["Si", 0.1702, 0.8332, 0.9991], ["Si", 0.992, 0.9946, 0.9972], ["Si", 0.1639, 0.3272, 0.9981], ["Si", 0.3332, 0.6685, 0.9992], ["Si", 0.3339, 0.1666, 0.9979], ["Si", 0.4991, 0.4955, 0.0076], ["Si", 0.662, 0.8253, 0.998], ["Si", 0.5006, 0.0013, 0.9983], ["Si", 0.668, 0.345, 0.9991], ["Si", 0.836, 0.665, 0.0087], ["Si", 0.8318, 0.1654, 0.9988], ["C", 0.1661, 0.6648, 0.0123], ["C", 0.3344, 0.0007, 0.0122], ["C", 0.1635, 0.1618, 0.0111], ["C", 0.3324, 0.4988, 0.0117], ["C", 0.5007, 0.833, 0.012], ["C", 0.498, 0.3304, 0.0139], ["C", 0.667, 0.664, 0.014], ["C", 0.828, 0.9952, 0.0116], ["C", 0.6664, 0.1717, 0.011], ["C", 0.8378, 0.4999, 0.0138], ["C", 0.0015, 0.8339, 0.0124], ["C", 0.0007, 0.3324, 0.0121], ["Si", 0.167, 0.6666, 0.0503], ["Si", 0.3336, 1.0, 0.0501], ["Si", 0.1649, 0.1651, 0.0496], ["Si", 0.332, 0.4992, 0.0512], ["Si", 0.5004, 0.8346, 0.0501], ["Si", 0.4989, 0.3312, 0.0517], ["Si", 0.6667, 0.6671, 0.0527], ["Si", 0.8321, 0.9998, 0.0498], ["Si", 0.6662, 0.1674, 0.0497], ["Si", 0.8349, 0.499, 0.0519], ["Si", 0.0016, 0.8344, 0.0513], ["Si", 0.0002, 0.3328, 0.0501], ["C", 0.1667, 0.5, 0.0636], ["C", 0.3333, 0.8333, 0.0636], ["C", 0.1667, 1.0, 0.0636], ["C", 0.3333, 0.3333, 0.0636], ["C", 0.5, 0.6667, 0.0636], ["C", 0.5, 0.1667, 0.0636], ["C", 0.6667, 0.5, 0.0636], ["C", 0.8333, 0.8333, 0.0636], ["C", 0.6667, 1.0, 0.0636], ["C", 0.8333, 0.3333, 0.0636], ["C", 0.0, 0.6667, 0.0636], ["C", 0.0, 0.1667, 0.0636], ["Si", 0.1667, 0.5, 0.1019], ["Si", 0.3333, 0.8333, 0.1019], ["Si", 0.1667, 1.0, 0.1019], ["Si", 0.3333, 0.3333, 0.1019], ["Si", 0.5, 0.6667, 0.1019], ["Si", 0.5, 0.1667, 0.1019], ["Si", 0.6667, 0.5, 0.1019], ["Si", 0.8333, 0.8333, 0.1019], ["Si", 0.6667, 1.0, 0.1019], ["Si", 0.8333, 0.3333, 0.1019], ["Si", 0.0, 0.6667, 0.1019], ["Si", 0.0, 0.1667, 0.1019], ["C", 0.1667, 0.6667, 0.1146], ["C", 0.3333, 0.0, 0.1146], ["C", 0.1667, 0.1667, 0.1146], ["C", 0.3333, 0.5, 0.1146], ["C", 0.5, 0.8333, 0.1146], ["C", 0.5, 0.3333, 0.1146], ["C", 0.6667, 0.6667, 0.1146], ["C", 0.8333, 0.0, 0.1146], ["C", 0.6667, 0.1667, 0.1146], ["C", 0.8333, 0.5, 0.1146], ["C", 0.0, 0.8333, 0.1146], ["C", 0.0, 0.3333, 0.1146], ["Si", 0.1667, 0.6667, 0.1528], ["Si", 0.3333, 0.0, 0.1528], ["Si", 0.1667, 0.1667, 0.1528], ["Si", 0.3333, 0.5, 0.1528], ["Si", 0.5, 0.8333, 0.1528], ["Si", 0.5, 0.3333, 0.1528], ["Si", 0.6667, 0.6667, 0.1528], ["Si", 0.8333, 0.0, 0.1528], ["Si", 0.6667, 0.1667, 0.1528], ["Si", 0.8333, 0.5, 0.1528], ["Si", 0.0, 0.8333, 0.1528], ["Si", 0.0, 0.3333, 0.1528], ["C", 1.0, 0.5, 0.1654], ["C", 0.1667, 0.8333, 0.1654], ["C", 0.0, 0.0, 0.1654], ["C", 0.1667, 0.3333, 0.1654], ["C", 0.3333, 0.6667, 0.1654], ["C", 0.3333, 0.1667, 0.1654], ["C", 0.5, 0.5, 0.1654], ["C", 0.6667, 0.8333, 0.1654], ["C", 0.5, 1.0, 0.1654], ["C", 0.6667, 0.3333, 0.1654], ["C", 0.8333, 0.6667, 0.1654], ["C", 0.8333, 0.1667, 0.1654], ["Si", 1.0, 0.5, 0.2037], ["Si", 0.1667, 0.8333, 0.2037], ["Si", 0.0, 0.0, 0.2037], ["Si", 0.1667, 0.3333, 0.2037], ["Si", 0.3333, 0.6667, 0.2037], ["Si", 0.3333, 0.1667, 0.2037], ["Si", 0.5, 0.5, 0.2037], ["Si", 0.6667, 0.8333, 0.2037], ["Si", 0.5, 1.0, 0.2037], ["Si", 0.6667, 0.3333, 0.2037], ["Si", 0.8333, 0.6667, 0.2037], ["Si", 0.8333, 0.1667, 0.2037], ["C", 0.1667, 0.6667, 0.2165], ["C", 0.3333, 0.0, 0.2165], ["C", 0.1667, 0.1667, 0.2165], ["C", 0.3333, 0.5, 0.2165], ["C", 0.5, 0.8333, 0.2165], ["C", 0.5, 0.3333, 0.2165], ["C", 0.6667, 0.6667, 0.2165], ["C", 0.8333, 0.0, 0.2165], ["C", 0.6667, 0.1667, 0.2165], ["C", 0.8333, 0.5, 0.2165], ["C", 0.0, 0.8333, 0.2165], ["C", 0.0, 0.3333, 0.2165], ["H", 0.1667, 0.6667, 0.2382], ["H", 0.3333, 0.0, 0.2382], ["H", 0.1667, 0.1667, 0.2382], ["H", 0.3333, 0.5, 0.2382], ["H", 0.5, 0.8333, 0.2382], ["H", 0.5, 0.3333, 0.2382], ["H", 0.6667, 0.6667, 0.2382], ["H", 0.8333, 0.0, 0.2382], ["H", 0.6667, 0.1667, 0.2382], ["H", 0.8333, 0.5, 0.2382], ["H", 0.0, 0.8333, 0.2382], ["H", 0.0, 0.3333, 0.2382], ["Ba", 0.6878, 0.3871, 0.7266], ["Ba", 0.0361, 0.1974, 0.6813], ["O", 0.5858, 0.4565, 0.8451], ["O", 0.4025, 0.9375, 0.7151], ["O", 0.6242, 0.8464, 0.587], ["Sc", 0.3563, 0.3232, 0.6178], ["O", 0.9821, 0.3181, 0.6398], ["O", 0.3711, 0.0501, 0.7878], ["O", 0.5265, 0.9779, 0.6576], ["Sc", 0.1044, 0.5978, 0.8974], ["Ba", 0.3787, 0.2126, 0.8666], ["Ba", 0.073, 0.0926, 0.8011], ["O", 0.1096, 0.104, 0.8856], ["O", 0.0524, 0.9457, 0.6951], ["Sc", 0.3725, 0.8831, 0.8834], ["Ba", 0.6479, 0.6906, 0.6216], ["O", 0.7914, 0.0291, 0.7834], ["Ba", 0.8146, 0.4487, 0.6268], ["O", 0.1533, 0.4559, 0.9135], ["O", 0.7569, 0.0526, 0.7137], ["O", 0.8433, 0.7858, 0.8939], ["O", 0.0061, 0.5077, 0.5881], ["O", 0.8613, 0.2219, 0.9139], ["Ba", 0.7221, 0.7792, 0.8056], ["O", 0.9867, 0.4914, 0.9655], ["Ba", 0.1746, 0.0301, 0.9308], ["O", 0.7289, 0.2912, 0.7703], ["O", 0.4514, 0.9817, 0.8462], ["O", 0.3274, 0.1545, 0.5886], ["O", 0.4214, 0.2731, 0.7136], ["O", 0.8372, 0.1683, 0.9663], ["Ba", 0.9177, 0.2405, 0.7506], ["O", 0.9723, 0.9661, 0.9652], ["Ba", 0.0065, 0.2623, 0.8732], ["O", 0.4934, 0.3029, 0.6423], ["Ba", 0.2119, 0.6435, 0.7003], ["O", 0.3766, 0.5024, 0.6385], ["O", 0.2079, 0.681, 0.8633], ["O", 0.5128, 0.7292, 0.7054], ["Sc", 0.5638, 0.9305, 0.6949], ["Sc", 0.2864, 0.9219, 0.8197], ["Ba", 0.5315, 0.9548, 0.7632], ["O", 0.8837, 0.0108, 0.8428], ["O", 0.2818, 0.3482, 0.7906], ["Sc", 0.0108, 0.6072, 0.8411], ["O", 0.6768, 0.403, 0.9687], ["Ba", 0.8502, 0.6468, 0.9381], ["O", 0.6471, 0.775, 0.9668], ["Ba", 0.6235, 0.2335, 0.9298], ["O", 0.2275, 0.8327, 0.5872], ["O", 0.1675, 0.3342, 0.9654], ["O", 0.4717, 0.7156, 0.785], ["O", 0.4909, 0.4875, 0.5883], ["Ba", 0.2818, 0.5612, 0.8182], ["Ba", 0.2059, 0.5875, 0.6225], ["Ba", 0.5316, 0.3466, 0.7965], ["O", 0.9701, 0.4097, 0.8297], ["Sc", 0.0115, 0.2036, 0.6116], ["O", 0.7737, 0.6527, 0.6676], ["O", 0.9853, 0.0161, 0.5882], ["Sc", 0.7394, 0.5769, 0.8736], ["Ba", 0.7533, 0.9499, 0.9267], ["O", 0.3571, 0.1891, 0.9661], ["O", 0.1695, 0.9904, 0.8386], ["O", 0.8294, 0.1647, 0.5883], ["O", 0.9671, 0.6299, 0.7179], ["Ba", 0.0877, 0.9033, 0.6186], ["O", 0.1531, 0.1676, 0.6353], ["Ba", 0.7969, 0.8315, 0.7296], ["Ba", 0.5536, 0.0536, 0.6097], ["O", 0.623, 0.4804, 0.9079], ["O", 0.1451, 0.3974, 0.7178], ["Ba", 0.3917, 0.505, 0.7486], ["O", 0.4067, 0.0616, 0.9019], ["Sc", 0.0027, 0.3351, 0.9436], ["O", 0.6689, 0.5648, 0.7588], ["O", 0.6575, 0.3114, 0.5878], ["Ba", 0.7404, 0.1616, 0.8205], ["Ba", 0.4976, 0.4953, 0.6804], ["O", 0.1886, 0.7872, 0.9139], ["O", 0.9111, 0.5367, 0.8818], ["Ba", 0.4113, 0.5285, 0.9331], ["Sc", 0.9788, 0.9206, 0.8632], ["O", 0.8392, 0.6733, 0.5908], ["O", 0.3296, 0.6663, 0.9665], ["Sc", 0.3404, 0.8268, 0.9437], ["O", 0.0957, 0.7117, 0.6574], ["O", 0.4979, 0.9941, 0.9654], ["O", 0.1722, 0.8325, 0.9667], ["Ba", 0.951, 0.6423, 0.7714], ["Ba", 0.3549, 0.0866, 0.6738], ["O", 0.176, 0.3454, 0.5881], ["O", 0.4623, 0.8154, 0.9121], ["O", 0.1505, 0.7136, 0.8087], ["O", 0.9884, 0.8902, 0.7661], ["Sc", 0.9685, 0.7367, 0.684], ["Ba", 0.2371, 0.0311, 0.7396], ["O", 0.889, 0.7067, 0.8406]]}, "definitions": "The barrier for holes is the channel's valence edge less the insulator's, and that for electrons is the insulator's conduction edge less the channel's. By our own rule, the glass's valence edge passes over one filled level for every 20 anions, which in oxides usually puts it 0.2 to 0.7 eV under the highest, and with nitrogen can put it further. Its conduction edge passes over up to as many empty levels that are spread over fewer than ten atoms.", "run_times": ["r²SCAN and HSE06 on the channel's crystal (8 atoms): 8 s on 16 vCPUs (Intel Xeon).", "melt, quench and vibrations of the glass with PET-MAD, 6 runs (99 atoms): 1,649 to 1,700 s each on 4 vCPUs (AMD EPYC).", "r²SCAN relaxation of the glass in the DFT code, 6 runs (99 atoms): 242 to 866 s each on 16 vCPUs (AMD EPYC).", "levels of the glass in the DFT code, once with HSE06 and twice with dielectric-dependent PBE0, 6 runs (99 atoms): 362 to 1,234 s each on 16 vCPUs (AMD EPYC, Intel Xeon).", "melt and quench of the insulator on the channel with PET-MAD, 10 runs (266 atoms): 662 to 1,592 s each on 16 vCPUs (AMD EPYC, Intel Xeon).", "r²SCAN relaxation of the stack in the DFT code, 10 runs (362 atoms): 300 to 549 s each on 16 vCPUs (AMD EPYC, Intel Xeon)."]}